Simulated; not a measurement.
{"formula": "C13H16AuCl3N2", "space_group": "P-1", "property": "orbital make-up of the electronic states", "method": {"name": "r²SCAN+rVV10, with Löwdin's projections of the states", "program": "our DFT code", "known_error": "In our tests on 61 crystals, our DFT code and VASP agreed within 0.05 eV on a centre and 1 point on a share nine times in ten, but another choice of orbitals often changes a share by 10 to 60% of itself, and typically moves a centre by 0.1 eV, or by 0.3 for an early metal's d and 0.7 for a metal's p."}, "notes": ["Our DFT code projects the states on free atoms' orbitals, made orthogonal by Löwdin's method, and our own script averages over energy, so counts and shares are approximate.", "A shell's centre is the mean energy of the middle 80% of its filled states, over all its element's atoms, and its marks are the means around their 10% and 90% points. Its count includes its share of the bonds, so a formally empty shell has one too.", "Energies are from the valence-band top, and states are counted down to −12 eV. A shell may have gaps between its marks, so its centre is a mean and needn't be a level. Weight in a distant band can pull a mark far out, and the centre too.", "The shares of the highest filled and the lowest empty state are means over any states that are degenerate with them. Those within 0.3 eV can differ, since a flatter band nearby can outweigh that state.", "The rest of the states lies in shells that aren't named, such as most elements' outer s, or in no orbital, as between the atoms. Most metals' empty p shells aren't projected on, so their neighbours' counts and shares take in part of that weight.", "These states are calculated without spin–orbit coupling, which would split Au 5d.", "The remaining notes are on the crystal's structure and ground state.", "In a crystal of molecules, the gap in r²SCAN+rVV10 was typically 35 to 45% narrower than by G₀W₀ in our tests.", "With spin–orbit coupling a gap in r²SCAN+rVV10 is usually too narrow, so it needn't be nearer the real one than the gap without."], "caution": "Some of these results are doubtful; see the notes after them.", "structure": {"cell": {"a": 7.955, "b": 9.333, "c": 10.546, "alpha": 105.17, "beta": 100.66, "gamma": 93.21}, "sites": [["N", "2i", 0.0369, 0.1405, 0.2545], ["N", "2i", 0.1677, 0.7679, 0.6533], ["H", "2i", 0.1246, 0.3342, 0.1995], ["H", "2i", 0.1352, 0.5467, 0.6787], ["H", "2i", 0.1267, 0.1044, 0.0203], ["H", "2i", 0.147, 0.6737, 0.3852], ["H", "2i", 0.2036, 0.5688, 0.9451], ["H", "2i", 0.215, 0.5283, 0.4558], ["H", "2i", 0.2193, 0.9735, 0.3853], ["H", "2i", 0.3024, 0.4137, 0.8561], ["H", "2i", 0.3354, 0.9393, 0.9331], ["H", "2i", 0.3474, 0.8604, 0.5735], ["H", "2i", 0.3618, 0.6269, 0.3938], ["H", "2i", 0.4338, 0.8097, 0.299], ["H", "2i", 0.4316, 0.5907, 0.6778], ["H", "2i", 0.4267, 0.3013, 0.3808], ["H", "2i", 0.49, 0.791, 0.0727], ["H", "2i", 0.5008, 0.781, 0.7682], ["Au", "2i", 0.1525, 0.0799, 0.6393], ["C", "2i", 0.0335, 0.2849, 0.2441], ["C", "2i", 0.0879, 0.8929, 0.6815], ["C", "2i", 0.0944, 0.6574, 0.697], ["C", "2i", 0.1582, 0.0449, 0.2063], ["C", "2i", 0.1927, 0.0385, 0.0804], ["C", "2i", 0.2303, 0.4538, 0.934], ["C", "2i", 0.2442, 0.963, 0.2857], ["C", "2i", 0.2545, 0.638, 0.4457], ["C", "2i", 0.3127, 0.7493, 0.5833], ["C", "2i", 0.3104, 0.9453, 0.0319], ["C", "2i", 0.3637, 0.8719, 0.2371], ["C", "2i", 0.3963, 0.862, 0.11], ["C", "2i", 0.4637, 0.7023, 0.6684], ["Cl", "2i", 0.0317, 0.3388, 0.8889], ["Cl", "2i", 0.2517, 0.294, 0.5919], ["Cl", "2i", 0.3542, 0.4446, 0.09]], "relaxed_in": "r²SCAN+rVV10", "starting_structure": "a measured one from the Crystallography Open Database"}, "values": {"filled_shells": {"N 2p": {"electrons_per_atom": 3.2, "centre_eV": -6.2, "lower_mark_eV": -11.2, "upper_mark_eV": -1.6}, "H 1s": {"electrons_per_atom": 0.7, "centre_eV": -5.45, "lower_mark_eV": -10.0, "upper_mark_eV": -2.9}, "Au 5d": {"electrons_per_atom": 9.5, "centre_eV": -1.86, "lower_mark_eV": -4.0, "upper_mark_eV": -0.5}, "C 2p": {"electrons_per_atom": 2.9, "centre_eV": -4.78, "lower_mark_eV": -9.0, "upper_mark_eV": -1.1}, "Cl 3p": {"electrons_per_atom": 5.3, "centre_eV": -2.65, "lower_mark_eV": -6.0, "upper_mark_eV": -0.9}}, "shares_within_0.3_eV_of_the_valence_band_top_percent": {"C 2p": 41, "Au 5d": 28, "Cl 3p": 13, "N 2p": 6, "the rest": 12}, "shares_within_0.3_eV_of_the_conduction_band_bottom_percent": {"C 2p": 76, "N 2p": 7, "Cl 3p": 2, "H 1s": 2, "Au 5d": 1, "the rest": 12}, "shares_of_the_highest_filled_state_percent": {"Au 5d": 36, "C 2p": 24, "Cl 3p": 8, "N 2p": 2, "H 1s": 1, "the rest": 30}, "shares_of_the_lowest_empty_state_percent": {"C 2p": 70, "N 2p": 10, "Au 5d": 2, "Cl 3p": 2, "H 1s": 1, "the rest": 14}}, "ground_state": {"method": "r²SCAN+rVV10", "program": "our DFT code", "energy_above_hull_meV_per_atom": 220, "magnetic_order": "none"}, "notes_on_the_results": {"notes": ["What a shell has below the lowest energy that is counted, as in the 2s bands of N, O and F, is left out, so its count can be short. That limit may run through a band here, so the marks and centres of N 2p may depend on it."]}, "run_times": {"this_property": ["Our DFT code, r²SCAN+rVV10 single point with density of states (70 atoms, 36 k-points, 294-point k-mesh for the density of states): 3.7 min on 16 vCPUs (Intel Xeon)."]}}